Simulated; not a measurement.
{"formula": "C5H6BiCl4N", "space_group": "Cc", "property": "second-order optical susceptibility", "method": {"name": "r²SCAN perturbation theory to third order, for the electrons at low frequency with the ions held, on the structure from r²SCAN+rVV10", "program": "The DFT code, with our own scripts for the figures over directions", "known_error": "In our tests on 17 crystals with gaps over 1.5 eV in r²SCAN, a main entry was typically 15% from the one measured with infrared light and at worst 3 times it, in NaNO₂, and small entries were far rougher."}, "notes": ["The response has local fields but no excitons, and keeps r²SCAN's own gap, which is about 3.3 eV on its k-mesh, though a mesh can miss the band edges.", "d is half of χ⁽²⁾, in Voigt's notation with x along a, y along b and z normal to both. Symmetry, and Kleinman's at low frequency, gives the entries that aren't listed, and all change sign in the inverted crystal.", "A powder's d is Kurtz and Perry's root mean square over orientations, which ignores phase matching. The largest d is a size, without its sign.", "Miller's ratio is the powder's d over the cube of the mean linear susceptibility.", "The groups that contain hydrogen are held in one orientation here. In a real crystal such groups often turn or are disordered, which can average their share of the effect away.", "If spin–orbit coupling, which this response leaves out, makes the real gap narrower than r²SCAN's is without it, the electrons' response is probably larger.", "Where a cation has a lone pair, as Pb, Bi and Sn can, r²SCAN can greatly overstate the polar distortion, as it did in PbTiO₃ and Sn₂P₂S₆.", "The tests that give the known error had no compound of Bi.", "The remaining notes are on the crystal's structure and ground state.", "Without spin–orbit coupling, the gap in r²SCAN+rVV10 of a compound of Pb, Bi or Po can be far wider than the real one, as it is in PbTe and Bi₂Te₃.", "With spin–orbit coupling a gap in r²SCAN+rVV10 is usually too narrow, so it needn't be nearer the real one than the gap without."], "structure": {"cell": {"a": 12.552, "b": 13.019, "c": 7.13, "beta": 118.15}, "sites": [["N", "4a", 0.0233, 0.1662, 0.0009], ["H", "4a", 0.0621, 0.2361, 0.0076], ["H", "4a", 0.0899, 0.0829, 0.5381], ["H", "4a", 0.1804, 0.0916, 0.0551], ["H", "4a", 0.2607, 0.4292, 0.4264], ["H", "4a", 0.3659, 0.2615, 0.4535], ["H", "4a", 0.3746, 0.4076, 0.9662], ["Bi", "4a", 0.4702, 0.0855, 0.9917], ["C", "4a", 0.037, 0.014, 0.5175], ["C", "4a", 0.0888, 0.0807, 0.028], ["C", "4a", 0.353, 0.4283, 0.454], ["C", "4a", 0.4086, 0.3353, 0.4674], ["C", "4a", 0.4174, 0.4814, 0.9776], ["Cl", "4a", 0.1033, 0.4098, 0.9301], ["Cl", "4a", 0.1093, 0.2832, 0.4515], ["Cl", "4a", 0.3275, 0.0729, 0.56], ["Cl", "4a", 0.3263, 0.2183, 0.009]], "relaxed_in": "r²SCAN+rVV10", "starting_structure": "a measured one from the Crystallography Open Database"}, "values": {"powder_d_pm_per_V": 0.81, "largest_d_with_pump_and_harmonic_polarised_alike_pm_per_V": 1.47, "light_polarised_for_that_d": "at θ = 20° from z and φ = 0° from x", "d_pm_per_V": {"d33": 1.17, "d32": -0.98, "d13": 0.53, "d12": 0.22, "d31": 0.07, "d11": 0.02}, "refractive_indices_for_light_polarised": {"at θ = 11° from z and φ = 0° from x": 1.73, "at θ = 79° from z and φ = 180° from x": 1.811, "along b": 1.838}, "miller_ratio_pm_per_V": 0.075}, "ground_state": {"method": "r²SCAN+rVV10", "program": "dft", "energy_above_hull_meV_per_atom": 131, "magnetic_order": "none"}, "run_times": {"this_property": ["r²SCAN DFPT Raman tensors and χ⁽²⁾ with their ground state (34 atoms, 12 k-points, 36-point k-mesh for the density and further k-points of its own for the field's response): 1.9 min on 16 vCPUs (Intel Xeon)."]}}